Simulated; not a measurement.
{"material": "amorphous Si₀.₉Be₀.₁O₁.₉ on GaN", "family": "amorphous insulators on GaN and silicon carbide", "design": {"channel": "GaN", "host": "Si", "guest": "Be", "share": 0.1, "nitrogen": 0}, "what": "one periodic stack of amorphous Si₀.₉Be₀.₁O₁.₉ and GaN(0001), with two interfaces", "formula": "Be4Ga120H18N120O89Si38", "method": "Quenched from the melt with the learned potential PET-MAD, and partly relaxed in r²SCAN with the channel's inner planes held. The barriers use this stack's line-up, HSE06 edges for the channel, and dielectric-dependent PBE0 edges for the vibrating glass. The channel is two mirrored halves, whose backs are capped with hydrogen and face each other across a gap.", "check_against_measurements": {"summary": "Barriers for holes were compared with 18 photoemission values from three groups, mostly of simple oxides on GaN. A change of insulator within one group's values was 0.63 eV off, against 1.03 eV for predicting no change, but among the metal oxides alone it was hardly better than predicting no change. Barriers for electrons failed the same check (1.6 eV off, no better than no change), and oxynitrides, the interface's own dipole and the other properties are unchecked.", "properties": {"barrier for holes": {"bar": "missed, with an error in a change of 0.63 eV, where 0.5 was allowed and predicting no change gives 1.03", "least_change_taken_as_resolved": "0.65 eV"}}, "failed": {"barrier for electrons": "an error in a change of 1.63 eV, against a bar of 0.50 and 1.60 for predicting no change"}}, "caveats": ["The hybrid's gaps of these glasses can miss those of real films by about 2 eV either way. Silica's is 9.9 eV against a measured 8.9 (Afanas'ev and Stesmans, 2000), and MgO's barriers on GaN are 2.3 eV for holes and 0.1 for electrons, against a measured 1.2 and 2.8 (Supardan and colleagues, 2019)."], "caution": "Some of these results are doubtful; see the notes after them.", "against_photoemission": "This very pair wasn't compared. In the check's SiO₂ on GaN, the barrier for holes is within 0.1 eV of the median of 2 series of measurements (whose values span 1.2 eV). This design may miss by another amount.", "quench_ps": 13.8, "barriers_ev": {"electrons": 2.836, "holes": 3.524}, "r2scan_gap_at_one_k_point_ev": 1.404, "largest_force_left_ev_angstrom": 0.11, "structure_from_learned_potential": {"lattice_angstrom": [[9.567, 5.524, 0.0], [-9.567, 5.524, 0.0], [0.0, 0.0, 48.247]], "sites_fractional": [["Ga", 0.0012, 0.4927, 0.5793], ["Ga", 0.1725, 0.8381, 0.5795], ["Ga", 0.002, 0.9989, 0.5781], ["Ga", 0.1643, 0.3344, 0.5843], ["Ga", 0.3314, 0.6653, 0.5785], ["Ga", 0.3492, 0.1696, 0.5813], ["Ga", 0.501, 0.5025, 0.5841], ["Ga", 0.6625, 0.8321, 0.58], ["Ga", 0.4994, 0.0012, 0.5815], ["Ga", 0.6473, 0.3195, 0.5819], ["Ga", 0.8314, 0.6663, 0.5851], ["Ga", 0.835, 0.1653, 0.5802], ["N", 0.1644, 0.6678, 0.5672], ["N", 0.3379, 0.0017, 0.5662], ["N", 0.172, 0.1634, 0.5695], ["N", 0.3324, 0.4961, 0.569], ["N", 0.5016, 0.8372, 0.5667], ["N", 0.4992, 0.3427, 0.5666], ["N", 0.6682, 0.6684, 0.5695], ["N", 0.8337, 0.9957, 0.568], ["N", 0.6685, 0.1654, 0.5683], ["N", 0.8271, 0.4937, 0.5721], ["N", 0.9983, 0.8296, 0.5689], ["N", 0.9992, 0.3237, 0.5661], ["Ga", 0.1668, 0.6672, 0.527], ["Ga", 0.3345, 0.0009, 0.5268], ["Ga", 0.1686, 0.1675, 0.5283], ["Ga", 0.3335, 0.498, 0.5284], ["Ga", 0.5004, 0.8347, 0.527], ["Ga", 0.4996, 0.3349, 0.5272], ["Ga", 0.6664, 0.666, 0.5285], ["Ga", 0.833, 0.9995, 0.5271], ["Ga", 0.6666, 0.1664, 0.5278], ["Ga", 0.8317, 0.499, 0.529], ["Ga", 0.9993, 0.8321, 0.5277], ["Ga", 0.0006, 0.3316, 0.5269], ["N", 0.0, 0.5, 0.5144], ["N", 0.1667, 0.8333, 0.5144], ["N", 0.0, 0.0, 0.5144], ["N", 0.1667, 0.3333, 0.5144], ["N", 0.3333, 0.6667, 0.5144], ["N", 0.3333, 0.1667, 0.5144], ["N", 0.5, 0.5, 0.5144], ["N", 0.6667, 0.8333, 0.5144], ["N", 0.5, 0.0, 0.5144], ["N", 0.6667, 0.3333, 0.5144], ["N", 0.8333, 0.6667, 0.5144], ["N", 0.8333, 0.1667, 0.5144], ["Ga", 0.0, 0.5, 0.4739], ["Ga", 0.1667, 0.8333, 0.4739], ["Ga", 0.0, 0.0, 0.4739], ["Ga", 0.1667, 0.3333, 0.4739], ["Ga", 0.3333, 0.6667, 0.4739], ["Ga", 0.3333, 0.1667, 0.4739], ["Ga", 0.5, 0.5, 0.4739], ["Ga", 0.6667, 0.8333, 0.4739], ["Ga", 0.5, 0.0, 0.4739], ["Ga", 0.6667, 0.3333, 0.4739], ["Ga", 0.8333, 0.6667, 0.4739], ["Ga", 0.8333, 0.1667, 0.4739], ["N", 0.1667, 0.6667, 0.4606], ["N", 0.3333, 1.0, 0.4606], ["N", 0.1667, 0.1667, 0.4606], ["N", 0.3333, 0.5, 0.4606], ["N", 0.5, 0.8333, 0.4606], ["N", 0.5, 0.3333, 0.4606], ["N", 0.6667, 0.6667, 0.4606], ["N", 0.8333, 1.0, 0.4606], ["N", 0.6667, 0.1667, 0.4606], ["N", 0.8333, 0.5, 0.4606], ["N", 0.0, 0.8333, 0.4606], ["N", 1.0, 0.3333, 0.4606], ["Ga", 0.1667, 0.6667, 0.42], ["Ga", 0.3333, 1.0, 0.42], ["Ga", 0.1667, 0.1667, 0.42], ["Ga", 0.3333, 0.5, 0.42], ["Ga", 0.5, 0.8333, 0.42], ["Ga", 0.5, 0.3333, 0.42], ["Ga", 0.6667, 0.6667, 0.42], ["Ga", 0.8333, 1.0, 0.42], ["Ga", 0.6667, 0.1667, 0.42], ["Ga", 0.8333, 0.5, 0.42], ["Ga", 0.0, 0.8333, 0.42], ["Ga", 1.0, 0.3333, 0.42], ["N", 0.0, 0.5, 0.4068], ["N", 0.1667, 0.8333, 0.4068], ["N", 0.0, 0.0, 0.4068], ["N", 0.1667, 0.3333, 0.4068], ["N", 0.3333, 0.6667, 0.4068], ["N", 0.3333, 0.1667, 0.4068], ["N", 0.5, 0.5, 0.4068], ["N", 0.6667, 0.8333, 0.4068], ["N", 0.5, 0.0, 0.4068], ["N", 0.6667, 0.3333, 0.4068], ["N", 0.8333, 0.6667, 0.4068], ["N", 0.8333, 0.1667, 0.4068], ["Ga", 0.0, 0.5, 0.3662], ["Ga", 0.1667, 0.8333, 0.3662], ["Ga", 0.0, 0.0, 0.3662], ["Ga", 0.1667, 0.3333, 0.3662], ["Ga", 0.3333, 0.6667, 0.3662], ["Ga", 0.3333, 0.1667, 0.3662], ["Ga", 0.5, 0.5, 0.3662], ["Ga", 0.6667, 0.8333, 0.3662], ["Ga", 0.5, 0.0, 0.3662], ["Ga", 0.6667, 0.3333, 0.3662], ["Ga", 0.8333, 0.6667, 0.3662], ["Ga", 0.8333, 0.1667, 0.3662], ["N", 0.1667, 0.6667, 0.3529], ["N", 0.3333, 1.0, 0.3529], ["N", 0.1667, 0.1667, 0.3529], ["N", 0.3333, 0.5, 0.3529], ["N", 0.5, 0.8333, 0.3529], ["N", 0.5, 0.3333, 0.3529], ["N", 0.6667, 0.6667, 0.3529], ["N", 0.8333, 1.0, 0.3529], ["N", 0.6667, 0.1667, 0.3529], ["N", 0.8333, 0.5, 0.3529], ["N", 0.0, 0.8333, 0.3529], ["N", 1.0, 0.3333, 0.3529], ["H", 0.3333, 1.0, 0.3318], ["H", 0.1667, 0.1667, 0.3318], ["H", 0.3333, 0.5, 0.3318], ["H", 0.5, 0.8333, 0.3318], ["H", 0.6667, 0.6667, 0.3318], ["H", 0.6667, 0.1667, 0.3318], ["H", 0.8333, 0.5, 0.3318], ["H", 0.0, 0.8333, 0.3318], ["H", 1.0, 0.3333, 0.3318], ["Ga", 0.0101, 0.5101, 0.9981], ["Ga", 0.1642, 0.8362, 0.999], ["Ga", 0.9937, 0.0014, 0.9985], ["Ga", 0.1612, 0.3511, 0.9991], ["Ga", 0.3413, 0.6741, 0.0008], ["Ga", 0.319, 0.1452, 0.0004], ["Ga", 0.4928, 0.4927, 0.0019], ["Ga", 0.6667, 0.8289, 0.9997], ["Ga", 0.5045, 0.9993, 0.9986], ["Ga", 0.6682, 0.3335, 0.0005], ["Ga", 0.8386, 0.6644, 0.0], ["Ga", 0.8277, 0.1666, 0.9979], ["N", 0.173, 0.6729, 0.0136], ["N", 0.3386, 0.9943, 0.0146], ["N", 0.1642, 0.1745, 0.0103], ["N", 0.3308, 0.5019, 0.0144], ["N", 0.5067, 0.8369, 0.0138], ["N", 0.4913, 0.3216, 0.0117], ["N", 0.6683, 0.6606, 0.0135], ["N", 0.8299, 0.0006, 0.0123], ["N", 0.6652, 0.1671, 0.0133], ["N", 0.8359, 0.4995, 0.0135], ["N", 0.9979, 0.8372, 0.0132], ["N", 0.9902, 0.332, 0.0132], ["Ga", 0.1672, 0.6675, 0.0535], ["Ga", 0.3346, 0.9987, 0.0541], ["Ga", 0.1661, 0.1683, 0.0526], ["Ga", 0.3323, 0.5002, 0.0542], ["Ga", 0.501, 0.8343, 0.0537], ["Ga", 0.499, 0.3311, 0.0532], ["Ga", 0.6678, 0.6666, 0.0537], ["Ga", 0.8329, 0.0004, 0.0529], ["Ga", 0.6666, 0.1662, 0.0533], ["Ga", 0.8344, 0.5003, 0.0536], ["Ga", 0.9999, 0.8338, 0.0534], ["Ga", 0.9978, 0.3329, 0.0533], ["N", 0.0, 0.5, 0.0671], ["N", 0.1667, 0.8333, 0.0671], ["N", 0.0, 0.0, 0.0671], ["N", 0.1667, 0.3333, 0.0671], ["N", 0.3333, 0.6667, 0.0671], ["N", 0.3333, 0.1667, 0.0671], ["N", 0.5, 0.5, 0.0671], ["N", 0.6667, 0.8333, 0.0671], ["N", 0.5, 0.0, 0.0671], ["N", 0.6667, 0.3333, 0.0671], ["N", 0.8333, 0.6667, 0.0671], ["N", 0.8333, 0.1667, 0.0671], ["Ga", 0.0, 0.5, 0.1077], ["Ga", 0.1667, 0.8333, 0.1077], ["Ga", 0.0, 0.0, 0.1077], ["Ga", 0.1667, 0.3333, 0.1077], ["Ga", 0.3333, 0.6667, 0.1077], ["Ga", 0.3333, 0.1667, 0.1077], ["Ga", 0.5, 0.5, 0.1077], ["Ga", 0.6667, 0.8333, 0.1077], ["Ga", 0.5, 0.0, 0.1077], ["Ga", 0.6667, 0.3333, 0.1077], ["Ga", 0.8333, 0.6667, 0.1077], ["Ga", 0.8333, 0.1667, 0.1077], ["N", 0.1667, 0.6667, 0.1209], ["N", 0.3333, 1.0, 0.1209], ["N", 0.1667, 0.1667, 0.1209], ["N", 0.3333, 0.5, 0.1209], ["N", 0.5, 0.8333, 0.1209], ["N", 0.5, 0.3333, 0.1209], ["N", 0.6667, 0.6667, 0.1209], ["N", 0.8333, 1.0, 0.1209], ["N", 0.6667, 0.1667, 0.1209], ["N", 0.8333, 0.5, 0.1209], ["N", 0.0, 0.8333, 0.1209], ["N", 1.0, 0.3333, 0.1209], ["Ga", 0.1667, 0.6667, 0.1615], ["Ga", 0.3333, 1.0, 0.1615], ["Ga", 0.1667, 0.1667, 0.1615], ["Ga", 0.3333, 0.5, 0.1615], ["Ga", 0.5, 0.8333, 0.1615], ["Ga", 0.5, 0.3333, 0.1615], ["Ga", 0.6667, 0.6667, 0.1615], ["Ga", 0.8333, 1.0, 0.1615], ["Ga", 0.6667, 0.1667, 0.1615], ["Ga", 0.8333, 0.5, 0.1615], ["Ga", 0.0, 0.8333, 0.1615], ["Ga", 1.0, 0.3333, 0.1615], ["N", 0.0, 0.5, 0.1748], ["N", 0.1667, 0.8333, 0.1748], ["N", 0.0, 0.0, 0.1748], ["N", 0.1667, 0.3333, 0.1748], ["N", 0.3333, 0.6667, 0.1748], ["N", 0.3333, 0.1667, 0.1748], ["N", 0.5, 0.5, 0.1748], ["N", 0.6667, 0.8333, 0.1748], ["N", 0.5, 0.0, 0.1748], ["N", 0.6667, 0.3333, 0.1748], ["N", 0.8333, 0.6667, 0.1748], ["N", 0.8333, 0.1667, 0.1748], ["Ga", 0.0, 0.5, 0.2153], ["Ga", 0.1667, 0.8333, 0.2153], ["Ga", 0.0, 0.0, 0.2153], ["Ga", 0.1667, 0.3333, 0.2153], ["Ga", 0.3333, 0.6667, 0.2153], ["Ga", 0.3333, 0.1667, 0.2153], ["Ga", 0.5, 0.5, 0.2153], ["Ga", 0.6667, 0.8333, 0.2153], ["Ga", 0.5, 0.0, 0.2153], ["Ga", 0.6667, 0.3333, 0.2153], ["Ga", 0.8333, 0.6667, 0.2153], ["Ga", 0.8333, 0.1667, 0.2153], ["N", 0.1667, 0.6667, 0.2286], ["N", 0.3333, 1.0, 0.2286], ["N", 0.1667, 0.1667, 0.2286], ["N", 0.3333, 0.5, 0.2286], ["N", 0.5, 0.8333, 0.2286], ["N", 0.5, 0.3333, 0.2286], ["N", 0.6667, 0.6667, 0.2286], ["N", 0.8333, 1.0, 0.2286], ["N", 0.6667, 0.1667, 0.2286], ["N", 0.8333, 0.5, 0.2286], ["N", 0.0, 0.8333, 0.2286], ["N", 1.0, 0.3333, 0.2286], ["H", 0.3333, 1.0, 0.2497], ["H", 0.1667, 0.1667, 0.2497], ["H", 0.3333, 0.5, 0.2497], ["H", 0.5, 0.8333, 0.2497], ["H", 0.6667, 0.6667, 0.2497], ["H", 0.6667, 0.1667, 0.2497], ["H", 0.8333, 0.5, 0.2497], ["H", 0.0, 0.8333, 0.2497], ["H", 1.0, 0.3333, 0.2497], ["O", 0.4046, 0.5728, 0.7442], ["O", 0.2736, 0.3531, 0.7123], ["Be", 0.1354, 0.8455, 0.8314], ["Si", 0.356, 0.4103, 0.741], ["O", 0.0883, 0.8356, 0.7138], ["O", 0.9129, 0.9574, 0.6303], ["Si", 0.6795, 0.9808, 0.6971], ["O", 0.4215, 0.5757, 0.8725], ["O", 0.086, 0.3409, 0.8103], ["O", 0.8089, 0.1588, 0.96], ["O", 0.148, 0.6439, 0.9295], ["O", 0.7788, 0.109, 0.7173], ["Be", 0.2157, 0.3821, 0.794], ["Si", 0.0556, 0.6778, 0.7057], ["O", 0.8028, 0.8634, 0.8013], ["O", 0.0028, 0.5793, 0.7831], ["O", 0.182, 0.8065, 0.8583], ["O", 0.3576, 0.3542, 0.9002], ["Si", 0.0804, 0.5018, 0.642], ["O", 0.1761, 0.1311, 0.8723], ["Si", 0.7404, 0.9801, 0.8887], ["Si", 0.6883, 0.7103, 0.6953], ["O", 0.6534, 0.6188, 0.7785], ["O", 0.0533, 0.8933, 0.8152], ["Si", 0.0303, 0.1263, 0.8656], ["O", 0.7049, 0.3606, 0.9634], ["Si", 0.285, 0.1879, 0.8985], ["O", 0.0642, 0.8675, 0.6566], ["O", 0.4973, 0.4027, 0.7443], ["O", 0.9848, 0.9846, 0.9606], ["Si", 0.177, 0.8312, 0.6448], ["O", 0.4885, 0.1423, 0.6636], ["Si", 0.0559, 0.3844, 0.8397], ["Si", 0.1096, 0.256, 0.7036], ["O", 0.0087, 0.6642, 0.9722], ["O", 0.1876, 0.4583, 0.656], ["O", 0.8633, 0.7016, 0.6224], ["O", 0.2074, 0.066, 0.75], ["O", 0.6595, 0.8321, 0.7066], ["Si", 0.5978, 0.6398, 0.9505], ["O", 0.1178, 0.2103, 0.6721], ["O", 0.4998, 0.1968, 0.608], ["Si", 0.6481, 0.734, 0.7987], ["O", 0.2276, 0.305, 0.7644], ["O", 0.7342, 0.6123, 0.9546], ["O", 0.832, 0.1413, 0.6178], ["O", 0.2043, 0.8423, 0.7602], ["Si", 0.653, 0.538, 0.7507], ["Si", 0.3934, 0.634, 0.7744], ["O", 0.9232, 0.6098, 0.6841], ["O", 0.5552, 0.6214, 0.9178], ["O", 0.3834, 0.6857, 0.6142], ["O", 0.8847, 0.5468, 0.9249], ["O", 0.1923, 0.672, 0.6969], ["O", 0.6512, 0.1825, 0.918], ["O", 0.7083, 0.6359, 0.7229], ["O", 0.6514, 0.792, 0.9627], ["O", 0.3036, 0.8893, 0.668], ["Si", 0.964, 0.9671, 0.8093], ["O", 0.5295, 0.0125, 0.9607], ["O", 0.2626, 0.6551, 0.7691], ["O", 0.0816, 0.4655, 0.6098], ["O", 0.6841, 0.9792, 0.9189], ["Si", 0.8618, 0.2777, 0.7182], ["O", 0.017, 0.332, 0.7053], ["O", 0.8188, 0.7904, 0.6739], ["O", 0.124, 0.4514, 0.9679], ["O", 0.2093, 0.7684, 0.8118], ["Si", 0.5491, 0.4743, 0.6526], ["Si", 0.6679, 0.082, 0.942], ["O", 0.6525, 0.8613, 0.6214], ["O", 0.5329, 0.978, 0.6976], ["O", 0.8757, 0.3317, 0.7502], ["Si", 0.4044, 0.5163, 0.904], ["O", 0.9967, 0.5812, 0.7323], ["O", 0.2776, 0.515, 0.9202], ["O", 0.4709, 0.5027, 0.9648], ["O", 0.1941, 0.283, 0.6185], ["O", 0.4054, 0.7664, 0.8447], ["O", 0.349, 0.0291, 0.7147], ["O", 0.2211, 0.9021, 0.615], ["O", 0.0413, 0.1324, 0.727], ["O", 0.416, 0.16, 0.8942], ["O", 0.8878, 0.3492, 0.8412], ["O", 0.916, 0.4243, 0.6514], ["O", 0.4963, 0.9685, 0.6216], ["Si", 0.1146, 0.1354, 0.7562], ["O", 0.7335, 0.0989, 0.8676], ["Si", 0.579, 0.2555, 0.9019], ["Si", 0.9084, 0.819, 0.646], ["O", 0.222, 0.9909, 0.97], ["Si", 0.2255, 0.3325, 0.6503], ["Si", 0.213, 0.9404, 0.7345], ["O", 0.0585, 0.8295, 0.9291], ["Si", 0.5146, 0.7151, 0.855], ["O", 0.1475, 0.5491, 0.8462], ["Be", 0.495, 0.1083, 0.6335], ["Si", 0.1637, 0.7105, 0.7801], ["Si", 0.4868, 0.8175, 0.6321], ["Si", 0.241, 0.7173, 0.8433], ["O", 0.4491, 0.7719, 0.6634], ["O", 0.5643, 0.5143, 0.6199], ["O", 0.662, 0.2983, 0.8707], ["O", 0.783, 0.3388, 0.6987], ["Si", 0.0264, 0.6749, 0.9383], ["O", 0.1951, 0.1081, 0.9251], ["O", 0.5705, 0.5932, 0.6754], ["O", 0.3522, 0.5137, 0.7969], ["O", 0.0167, 0.07, 0.7822], ["O", 0.3539, 0.6944, 0.9633], ["O", 0.5398, 0.7719, 0.7826], ["Si", 0.9032, 0.488, 0.7573], ["Be", 0.315, 0.747, 0.6778], ["Si", 0.1101, 0.9764, 0.9458], ["O", 0.7511, 0.0171, 0.6662], ["O", 0.5875, 0.6808, 0.8294], ["Si", 0.2286, 0.5752, 0.9458], ["O", 0.0585, 0.2871, 0.8648], ["O", 0.6751, 0.4371, 0.6602], ["Si", 0.7953, 0.0055, 0.6352], ["O", 0.1395, 0.6702, 0.6429], ["O", 0.9064, 0.0324, 0.8875], ["O", 0.6191, 0.4026, 0.9158], ["O", 0.3826, 0.3623, 0.6569], ["O", 0.6423, 0.8384, 0.8722], ["Si", 0.425, 0.0244, 0.6866], ["Si", 0.7344, 0.4757, 0.9406], ["Si", 0.7678, 0.2509, 0.8616], ["O", 0.9726, 0.0619, 0.8354], ["O", 0.7523, 0.4747, 0.7578], ["Si", 0.8179, 0.4508, 0.6735]]}, "structure_after_r2scan": {"lattice_angstrom": [[9.567, 5.524, 0.0], [-9.567, 5.524, 0.0], [0.0, 0.0, 48.247]], "sites_fractional": [["Ga", 0.0009, 0.4944, 0.5793], ["Ga", 0.1726, 0.84, 0.5795], ["Ga", 0.0015, 0.0007, 0.5791], ["Ga", 0.164, 0.3348, 0.5849], ["Ga", 0.331, 0.6665, 0.579], ["Ga", 0.3493, 0.1713, 0.5815], ["Ga", 0.5015, 0.504, 0.5843], ["Ga", 0.663, 0.8341, 0.5802], ["Ga", 0.4994, 0.0026, 0.5819], ["Ga", 0.6472, 0.3209, 0.582], ["Ga", 0.8324, 0.6684, 0.5849], ["Ga", 0.8352, 0.1681, 0.5801], ["N", 0.1645, 0.6691, 0.5673], ["N", 0.3388, 0.0036, 0.5663], ["N", 0.1722, 0.1652, 0.57], ["N", 0.3322, 0.4974, 0.5694], ["N", 0.5018, 0.8382, 0.567], ["N", 0.4997, 0.3444, 0.5666], ["N", 0.6685, 0.6702, 0.5697], ["N", 0.8336, 0.9976, 0.5682], ["N", 0.6675, 0.1664, 0.5683], ["N", 0.8271, 0.4954, 0.5721], ["N", 0.999, 0.8322, 0.569], ["N", 0.0003, 0.326, 0.5662], ["Ga", 0.1668, 0.6674, 0.5271], ["Ga", 0.3348, 0.0012, 0.5269], ["Ga", 0.1686, 0.1677, 0.5285], ["Ga", 0.3332, 0.4981, 0.5286], ["Ga", 0.5004, 0.8348, 0.5271], ["Ga", 0.4997, 0.3352, 0.5272], ["Ga", 0.6664, 0.6663, 0.5285], ["Ga", 0.833, 0.9997, 0.5273], ["Ga", 0.6664, 0.1664, 0.5278], ["Ga", 0.8315, 0.4991, 0.529], ["Ga", 0.9994, 0.8326, 0.5278], ["Ga", 0.0009, 0.3317, 0.5269], ["N", 0.0, 0.5, 0.5144], ["N", 0.1667, 0.8333, 0.5144], ["N", 0.0, 0.0, 0.5144], ["N", 0.1667, 0.3333, 0.5144], ["N", 0.3333, 0.6667, 0.5144], ["N", 0.3333, 0.1667, 0.5144], ["N", 0.5, 0.5, 0.5144], ["N", 0.6667, 0.8333, 0.5144], ["N", 0.5, 0.0, 0.5144], ["N", 0.6667, 0.3333, 0.5144], ["N", 0.8333, 0.6667, 0.5144], ["N", 0.8333, 0.1667, 0.5144], ["Ga", 0.0, 0.5, 0.4739], ["Ga", 0.1667, 0.8333, 0.4739], ["Ga", 0.0, 0.0, 0.4739], ["Ga", 0.1667, 0.3333, 0.4739], ["Ga", 0.3333, 0.6667, 0.4739], ["Ga", 0.3333, 0.1667, 0.4739], ["Ga", 0.5, 0.5, 0.4739], ["Ga", 0.6667, 0.8333, 0.4739], ["Ga", 0.5, 0.0, 0.4739], ["Ga", 0.6667, 0.3333, 0.4739], ["Ga", 0.8333, 0.6667, 0.4739], ["Ga", 0.8333, 0.1667, 0.4739], ["N", 0.1667, 0.6667, 0.4606], ["N", 0.3333, 1.0, 0.4606], ["N", 0.1667, 0.1667, 0.4606], ["N", 0.3333, 0.5, 0.4606], ["N", 0.5, 0.8333, 0.4606], ["N", 0.5, 0.3333, 0.4606], ["N", 0.6667, 0.6667, 0.4606], ["N", 0.8333, 1.0, 0.4606], ["N", 0.6667, 0.1667, 0.4606], ["N", 0.8333, 0.5, 0.4606], ["N", 0.0, 0.8333, 0.4606], ["N", 1.0, 0.3333, 0.4606], ["Ga", 0.1667, 0.6667, 0.42], ["Ga", 0.3333, 1.0, 0.42], ["Ga", 0.1667, 0.1667, 0.42], ["Ga", 0.3333, 0.5, 0.42], ["Ga", 0.5, 0.8333, 0.42], ["Ga", 0.5, 0.3333, 0.42], ["Ga", 0.6667, 0.6667, 0.42], ["Ga", 0.8333, 1.0, 0.42], ["Ga", 0.6667, 0.1667, 0.42], ["Ga", 0.8333, 0.5, 0.42], ["Ga", 0.0, 0.8333, 0.42], ["Ga", 1.0, 0.3333, 0.42], ["N", 0.0, 0.5, 0.4068], ["N", 0.1667, 0.8333, 0.4068], ["N", 0.0, 0.0, 0.4068], ["N", 0.1667, 0.3333, 0.4068], ["N", 0.3333, 0.6667, 0.4068], ["N", 0.3333, 0.1667, 0.4068], ["N", 0.5, 0.5, 0.4068], ["N", 0.6667, 0.8333, 0.4068], ["N", 0.5, 0.0, 0.4068], ["N", 0.6667, 0.3333, 0.4068], ["N", 0.8333, 0.6667, 0.4068], ["N", 0.8333, 0.1667, 0.4068], ["Ga", 0.0, 0.5, 0.3662], ["Ga", 0.1667, 0.8333, 0.3662], ["Ga", 0.0, 0.0, 0.3662], ["Ga", 0.1667, 0.3333, 0.3662], ["Ga", 0.3333, 0.6667, 0.3662], ["Ga", 0.3333, 0.1667, 0.3662], ["Ga", 0.5, 0.5, 0.3662], ["Ga", 0.6667, 0.8333, 0.3662], ["Ga", 0.5, 0.0, 0.3662], ["Ga", 0.6667, 0.3333, 0.3662], ["Ga", 0.8333, 0.6667, 0.3662], ["Ga", 0.8333, 0.1667, 0.3662], ["N", 0.1667, 0.6667, 0.3529], ["N", 0.3333, 1.0, 0.3529], ["N", 0.1667, 0.1667, 0.3529], ["N", 0.3333, 0.5, 0.3529], ["N", 0.5, 0.8333, 0.3529], ["N", 0.5, 0.3333, 0.3529], ["N", 0.6667, 0.6667, 0.3529], ["N", 0.8333, 1.0, 0.3529], ["N", 0.6667, 0.1667, 0.3529], ["N", 0.8333, 0.5, 0.3529], ["N", 0.0, 0.8333, 0.3529], ["N", 1.0, 0.3333, 0.3529], ["H", 0.3333, 1.0, 0.3318], ["H", 0.1667, 0.1667, 0.3318], ["H", 0.3333, 0.5, 0.3318], ["H", 0.5, 0.8333, 0.3318], ["H", 0.6667, 0.6667, 0.3318], ["H", 0.6667, 0.1667, 0.3318], ["H", 0.8333, 0.5, 0.3318], ["H", 0.0, 0.8333, 0.3318], ["H", 1.0, 0.3333, 0.3318], ["Ga", 0.0114, 0.5126, 0.9983], ["Ga", 0.1636, 0.8371, 0.9991], ["Ga", 0.9948, 0.0036, 0.9988], ["Ga", 0.1618, 0.3524, 0.9992], ["Ga", 0.3409, 0.6759, 0.0011], ["Ga", 0.3201, 0.1476, 0.0004], ["Ga", 0.4929, 0.4949, 0.002], ["Ga", 0.6667, 0.831, 0.0002], ["Ga", 0.5045, 0.0014, 0.9992], ["Ga", 0.6703, 0.3365, 0.0006], ["Ga", 0.8375, 0.667, 0.0008], ["Ga", 0.8282, 0.1684, 0.9984], ["N", 0.1732, 0.6743, 0.0139], ["N", 0.3378, 0.9952, 0.0147], ["N", 0.1651, 0.1763, 0.0106], ["N", 0.3312, 0.5037, 0.0144], ["N", 0.5068, 0.8387, 0.014], ["N", 0.493, 0.3241, 0.0115], ["N", 0.6676, 0.6624, 0.0137], ["N", 0.8306, 0.0023, 0.0125], ["N", 0.666, 0.1697, 0.0135], ["N", 0.838, 0.503, 0.0136], ["N", 0.9984, 0.8391, 0.0133], ["N", 0.9913, 0.3343, 0.0132], ["Ga", 0.1673, 0.6677, 0.0536], ["Ga", 0.3346, 0.9986, 0.0542], ["Ga", 0.1662, 0.1686, 0.0527], ["Ga", 0.3323, 0.5004, 0.0542], ["Ga", 0.5009, 0.8345, 0.0538], ["Ga", 0.4991, 0.3313, 0.0532], ["Ga", 0.6675, 0.6668, 0.0539], ["Ga", 0.8329, 0.0006, 0.0531], ["Ga", 0.6666, 0.1665, 0.0535], ["Ga", 0.8347, 0.5007, 0.0537], ["Ga", 0.0, 0.834, 0.0536], ["Ga", 0.9979, 0.3331, 0.0534], ["N", 0.0, 0.5, 0.0671], ["N", 0.1667, 0.8333, 0.0671], ["N", 0.0, 0.0, 0.0671], ["N", 0.1667, 0.3333, 0.0671], ["N", 0.3333, 0.6667, 0.0671], ["N", 0.3333, 0.1667, 0.0671], ["N", 0.5, 0.5, 0.0671], ["N", 0.6667, 0.8333, 0.0671], ["N", 0.5, 0.0, 0.0671], ["N", 0.6667, 0.3333, 0.0671], ["N", 0.8333, 0.6667, 0.0671], ["N", 0.8333, 0.1667, 0.0671], ["Ga", 0.0, 0.5, 0.1077], ["Ga", 0.1667, 0.8333, 0.1077], ["Ga", 0.0, 0.0, 0.1077], ["Ga", 0.1667, 0.3333, 0.1077], ["Ga", 0.3333, 0.6667, 0.1077], ["Ga", 0.3333, 0.1667, 0.1077], ["Ga", 0.5, 0.5, 0.1077], ["Ga", 0.6667, 0.8333, 0.1077], ["Ga", 0.5, 0.0, 0.1077], ["Ga", 0.6667, 0.3333, 0.1077], ["Ga", 0.8333, 0.6667, 0.1077], ["Ga", 0.8333, 0.1667, 0.1077], ["N", 0.1667, 0.6667, 0.1209], ["N", 0.3333, 1.0, 0.1209], ["N", 0.1667, 0.1667, 0.1209], ["N", 0.3333, 0.5, 0.1209], ["N", 0.5, 0.8333, 0.1209], ["N", 0.5, 0.3333, 0.1209], ["N", 0.6667, 0.6667, 0.1209], ["N", 0.8333, 1.0, 0.1209], ["N", 0.6667, 0.1667, 0.1209], ["N", 0.8333, 0.5, 0.1209], ["N", 0.0, 0.8333, 0.1209], ["N", 1.0, 0.3333, 0.1209], ["Ga", 0.1667, 0.6667, 0.1615], ["Ga", 0.3333, 1.0, 0.1615], ["Ga", 0.1667, 0.1667, 0.1615], ["Ga", 0.3333, 0.5, 0.1615], ["Ga", 0.5, 0.8333, 0.1615], ["Ga", 0.5, 0.3333, 0.1615], ["Ga", 0.6667, 0.6667, 0.1615], ["Ga", 0.8333, 1.0, 0.1615], ["Ga", 0.6667, 0.1667, 0.1615], ["Ga", 0.8333, 0.5, 0.1615], ["Ga", 0.0, 0.8333, 0.1615], ["Ga", 1.0, 0.3333, 0.1615], ["N", 0.0, 0.5, 0.1748], ["N", 0.1667, 0.8333, 0.1748], ["N", 0.0, 0.0, 0.1748], ["N", 0.1667, 0.3333, 0.1748], ["N", 0.3333, 0.6667, 0.1748], ["N", 0.3333, 0.1667, 0.1748], ["N", 0.5, 0.5, 0.1748], ["N", 0.6667, 0.8333, 0.1748], ["N", 0.5, 0.0, 0.1748], ["N", 0.6667, 0.3333, 0.1748], ["N", 0.8333, 0.6667, 0.1748], ["N", 0.8333, 0.1667, 0.1748], ["Ga", 0.0, 0.5, 0.2153], ["Ga", 0.1667, 0.8333, 0.2153], ["Ga", 0.0, 0.0, 0.2153], ["Ga", 0.1667, 0.3333, 0.2153], ["Ga", 0.3333, 0.6667, 0.2153], ["Ga", 0.3333, 0.1667, 0.2153], ["Ga", 0.5, 0.5, 0.2153], ["Ga", 0.6667, 0.8333, 0.2153], ["Ga", 0.5, 0.0, 0.2153], ["Ga", 0.6667, 0.3333, 0.2153], ["Ga", 0.8333, 0.6667, 0.2153], ["Ga", 0.8333, 0.1667, 0.2153], ["N", 0.1667, 0.6667, 0.2286], ["N", 0.3333, 1.0, 0.2286], ["N", 0.1667, 0.1667, 0.2286], ["N", 0.3333, 0.5, 0.2286], ["N", 0.5, 0.8333, 0.2286], ["N", 0.5, 0.3333, 0.2286], ["N", 0.6667, 0.6667, 0.2286], ["N", 0.8333, 1.0, 0.2286], ["N", 0.6667, 0.1667, 0.2286], ["N", 0.8333, 0.5, 0.2286], ["N", 0.0, 0.8333, 0.2286], ["N", 1.0, 0.3333, 0.2286], ["H", 0.3333, 1.0, 0.2497], ["H", 0.1667, 0.1667, 0.2497], ["H", 0.3333, 0.5, 0.2497], ["H", 0.5, 0.8333, 0.2497], ["H", 0.6667, 0.6667, 0.2497], ["H", 0.6667, 0.1667, 0.2497], ["H", 0.8333, 0.5, 0.2497], ["H", 0.0, 0.8333, 0.2497], ["H", 1.0, 0.3333, 0.2497], ["O", 0.4045, 0.5933, 0.7446], ["O", 0.2682, 0.3745, 0.7135], ["Be", 0.128, 0.8431, 0.8332], ["Si", 0.3587, 0.432, 0.7412], ["O", 0.0857, 0.8441, 0.713], ["O", 0.9108, 0.9618, 0.6293], ["Si", 0.6822, 0.9912, 0.6968], ["O", 0.4286, 0.5869, 0.8721], ["O", 0.0881, 0.3443, 0.811], ["O", 0.8081, 0.1615, 0.9605], ["O", 0.1499, 0.6481, 0.9289], ["O", 0.776, 0.119, 0.7176], ["Be", 0.2171, 0.4065, 0.7939], ["Si", 0.0518, 0.6853, 0.7053], ["O", 0.8078, 0.8816, 0.7992], ["O", 0.0116, 0.5864, 0.7829], ["O", 0.1782, 0.8058, 0.8594], ["O", 0.3607, 0.3627, 0.8995], ["Si", 0.0703, 0.5035, 0.6425], ["O", 0.1766, 0.1365, 0.8726], ["Si", 0.7427, 0.9893, 0.889], ["Si", 0.6893, 0.7207, 0.6951], ["O", 0.6472, 0.6335, 0.778], ["O", 0.0396, 0.887, 0.8184], ["Si", 0.0312, 0.133, 0.8662], ["O", 0.7151, 0.3703, 0.9638], ["Si", 0.2869, 0.1961, 0.8986], ["O", 0.0628, 0.8751, 0.6562], ["O", 0.4997, 0.4231, 0.7435], ["O", 0.9877, 0.988, 0.961], ["Si", 0.1734, 0.8345, 0.6447], ["O", 0.4764, 0.145, 0.664], ["Si", 0.0581, 0.3905, 0.8402], ["Si", 0.1043, 0.2739, 0.7053], ["O", 0.0173, 0.6735, 0.9719], ["O", 0.179, 0.4627, 0.657], ["O", 0.861, 0.7041, 0.6224], ["O", 0.2137, 0.0941, 0.7443], ["O", 0.6624, 0.8432, 0.7069], ["Si", 0.599, 0.6442, 0.9507], ["O", 0.1125, 0.2186, 0.6746], ["O", 0.4992, 0.2021, 0.6087], ["Si", 0.6505, 0.7551, 0.7974], ["O", 0.2397, 0.3269, 0.766], ["O", 0.7354, 0.6173, 0.9556], ["O", 0.8281, 0.1454, 0.6177], ["O", 0.1716, 0.8628, 0.7631], ["Si", 0.6565, 0.5552, 0.7506], ["Si", 0.3942, 0.6685, 0.7729], ["O", 0.9171, 0.6159, 0.6842], ["O", 0.559, 0.6276, 0.9179], ["O", 0.375, 0.6919, 0.6149], ["O", 0.8877, 0.5584, 0.9249], ["O", 0.1869, 0.6752, 0.697], ["O", 0.6501, 0.1881, 0.919], ["O", 0.7159, 0.652, 0.7229], ["O", 0.6506, 0.7953, 0.9631], ["O", 0.2988, 0.8903, 0.6681], ["Si", 0.9665, 0.9742, 0.8102], ["O", 0.5297, 0.0158, 0.9613], ["O", 0.284, 0.7169, 0.7647], ["O", 0.072, 0.4651, 0.6108], ["O", 0.6842, 0.9848, 0.9191], ["Si", 0.8544, 0.2876, 0.7186], ["O", 0.0096, 0.3478, 0.7053], ["O", 0.8167, 0.7978, 0.673], ["O", 0.1259, 0.4556, 0.9676], ["O", 0.2085, 0.7753, 0.8123], ["Si", 0.5416, 0.4802, 0.6534], ["Si", 0.6675, 0.0861, 0.9424], ["O", 0.6492, 0.8647, 0.6219], ["O", 0.5362, 0.9876, 0.696], ["O", 0.8699, 0.342, 0.7506], ["Si", 0.4091, 0.5253, 0.9035], ["O", 0.9939, 0.5945, 0.7326], ["O", 0.2832, 0.5237, 0.92], ["O", 0.472, 0.5068, 0.9648], ["O", 0.1823, 0.2827, 0.6201], ["O", 0.4074, 0.7792, 0.8454], ["O", 0.3497, 0.0198, 0.7164], ["O", 0.2208, 0.9049, 0.615], ["O", 0.0365, 0.1622, 0.7309], ["O", 0.4171, 0.1669, 0.8948], ["O", 0.8916, 0.3581, 0.8418], ["O", 0.9065, 0.4258, 0.6525], ["O", 0.4959, 0.9744, 0.6224], ["Si", 0.1246, 0.1576, 0.7572], ["O", 0.7382, 0.1108, 0.8686], ["Si", 0.5802, 0.2623, 0.9026], ["Si", 0.9069, 0.8245, 0.6453], ["O", 0.2257, 0.9991, 0.9701], ["Si", 0.217, 0.3367, 0.6515], ["Si", 0.2055, 0.9511, 0.7342], ["O", 0.0671, 0.8397, 0.9288], ["Si", 0.5175, 0.7278, 0.8547], ["O", 0.1525, 0.5551, 0.8465], ["Be", 0.4898, 0.1121, 0.634], ["Si", 0.1634, 0.7318, 0.7799], ["Si", 0.4834, 0.8223, 0.6325], ["Si", 0.2417, 0.7229, 0.8436], ["O", 0.4461, 0.7748, 0.6638], ["O", 0.5553, 0.5196, 0.6208], ["O", 0.6653, 0.3082, 0.8718], ["O", 0.7724, 0.3474, 0.6998], ["Si", 0.0321, 0.684, 0.938], ["O", 0.1981, 0.12, 0.9257], ["O", 0.5674, 0.5999, 0.6765], ["O", 0.3337, 0.5529, 0.7966], ["O", 0.0442, 0.0805, 0.7843], ["O", 0.3524, 0.6985, 0.9637], ["O", 0.546, 0.7979, 0.7817], ["Si", 0.9038, 0.5004, 0.7576], ["Be", 0.31, 0.7483, 0.6778], ["Si", 0.115, 0.985, 0.9459], ["O", 0.7574, 0.0261, 0.6663], ["O", 0.5893, 0.699, 0.828], ["Si", 0.2296, 0.5797, 0.9456], ["O", 0.0611, 0.2943, 0.8655], ["O", 0.6669, 0.4422, 0.661], ["Si", 0.7931, 0.01, 0.6349], ["O", 0.1281, 0.6716, 0.6433], ["O", 0.9086, 0.0398, 0.8884], ["O", 0.6196, 0.4081, 0.9171], ["O", 0.3752, 0.3699, 0.6585], ["O", 0.6457, 0.8486, 0.8721], ["Si", 0.4202, 0.0257, 0.6868], ["Si", 0.7392, 0.4838, 0.9411], ["Si", 0.7695, 0.2607, 0.8618], ["O", 0.9697, 0.0674, 0.8361], ["O", 0.7559, 0.4943, 0.7597], ["Si", 0.8099, 0.4565, 0.674]]}, "definitions": "The barrier for holes is the channel's valence edge less the insulator's, and that for electrons is the insulator's conduction edge less the channel's. By our own rule, the glass's valence edge passes over one filled level for every 20 anions, which in oxides usually puts it 0.2 to 0.7 eV under the highest, and with nitrogen can put it further. Its conduction edge passes over up to as many empty levels that are spread over fewer than ten atoms.", "notes_on_the_results": {"known_limit": "Against 12 measured cases on GaN and SiC, ten of this method's conduction edges were within about 0.8 eV, as often high as low. MgO's was about 3 eV too low, and that of an oxide of Al and Ti 1.5 eV too high. So a change in the barrier for electrons between insulators was no better than predicting none. "}, "run_times": ["r²SCAN and HSE06 on the channel's crystal (4 atoms): 11 s on 16 vCPUs (Intel Xeon).", "melt, quench and vibrations of the glass with PET-MAD, 6 runs (116 atoms): 2,391 to 2,605 s each on 4 vCPUs (AMD EPYC).", "r²SCAN relaxation of the glass in the DFT code, 6 runs (116 atoms): 122 to 390 s each on 16 vCPUs (AMD EPYC, Intel Xeon).", "levels of the glass in the DFT code, once with HSE06 and twice with dielectric-dependent PBE0, 6 runs (116 atoms): 245 to 318 s each on 16 vCPUs (AMD EPYC, Intel Xeon).", "melt and quench of the insulator on the channel with PET-MAD, 10 runs (299 atoms): 760 to 2,266 s each on 16 vCPUs (AMD EPYC, Intel Xeon).", "r²SCAN relaxation of the stack in the DFT code, 10 runs (389 atoms): 322 to 597 s each on 16 vCPUs (AMD EPYC, Intel Xeon)."]}